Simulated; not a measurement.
{"formula": "SrPt2SnSi", "space_group": "P4/nmm", "property": "orbital make-up of the electronic states", "method": {"name": "r²SCAN, with Löwdin's projections of the states", "program": "our DFT code", "known_error": "In our tests on 61 crystals, our DFT code and VASP agreed within 0.05 eV on a centre and 1 point on a share nine times in ten, but another choice of orbitals often changes a share by 10 to 60% of itself, and typically moves a centre by 0.1 eV, or by 0.3 for an early metal's d and 0.7 for a metal's p."}, "notes": ["Our DFT code projects the states on free atoms' orbitals, made orthogonal by Löwdin's method, and our own script averages over energy, so counts and shares are approximate.", "A shell's centre is the mean energy of the middle 80% of its filled states, over all its element's atoms, and its marks are the means around their 10% and 90% points. Its count includes its share of the bonds, so a formally empty shell has one too.", "Energies are from the Fermi level, and states are counted down to −12 eV, or −17 for Sn 5s, Sn 5p and Si 3p. A shell may have gaps between its marks, so its centre is a mean and needn't be a level. Weight in a distant band can pull a mark far out, and the centre too.", "Densities of states are of both spins, and are converged to about 5%, except beside narrow peaks and in dips. Those at the Fermi level are averaged over about 0.1 eV, so beside a steep edge they take in its tail.", "The rest of the states lies in shells that aren't named, such as most elements' outer s, or in no orbital, as between the atoms. Most metals' empty p shells aren't projected on, so their neighbours' counts and shares take in part of that weight.", "The empty d shell of Sr is projected on for the shares, and not for the counts.", "The d shell of Sr is wide enough to take in part of the neighbours' states, so its weight at the Fermi level can be too high.", "These states are calculated without spin–orbit coupling, which would split Pt 5d and Sn 5p."], "values": {"filled_shells": {"Pt 5d": {"electrons_per_atom": 9.1, "centre_eV": -3.78, "lower_mark_eV": -5.6, "upper_mark_eV": -2.0}, "Sn 5s": {"electrons_per_atom": 1.5, "centre_eV": -7.75, "lower_mark_eV": -10.5, "upper_mark_eV": -2.0}, "Sn 5p": {"electrons_per_atom": 2.9, "centre_eV": -3.51, "lower_mark_eV": -7.6, "upper_mark_eV": -0.5}, "Si 3p": {"electrons_per_atom": 3.0, "centre_eV": -4.08, "lower_mark_eV": -6.3, "upper_mark_eV": -0.7}}, "states_at_the_fermi_level_per_eV_per_atom": 0.42, "mean_states_per_eV_per_atom_in_ranges_from_the_fermi_level": {"−1.5 to 0 eV": 0.45, "−0.3 to 0 eV": 0.45, "0 to 0.3 eV": 0.39, "0 to 1.5 eV": 0.39}, "shares_at_the_fermi_level_percent": {"Pt 5d": 27, "Si 3p": 23, "Sr 4d": 19, "Sn 5p": 16, "Sn 5s": 3, "the rest": 11}, "states_at_the_fermi_level_per_eV_per_atom_of_its_element": {"Sr 4d": 0.41, "Pt 5d": 0.29, "Sn 5s": 0.061, "Sn 5p": 0.35, "Si 3p": 0.48}}, "structure": {"origin_choice": 2, "cell": {"a": 4.451, "c": 10.327}, "sites": [["Sr", "2c", 0.25, 0.25, 0.2369], ["Pt", "2a", 0.75, 0.25, 0], ["Pt", "2c", 0.25, 0.25, 0.6601], ["Sn", "2b", 0.75, 0.25, 0.5], ["Si", "2c", 0.25, 0.25, 0.89]], "relaxed_in": "r²SCAN", "starting_structure": "a calculated one from the Open Quantum Materials Database"}, "ground_state": {"method": "r²SCAN", "program": "our DFT code", "energy_above_hull_meV_per_atom": 4, "magnetic_order": "none"}, "notes_on_the_results": {"notes": ["Within 1.5 eV of the Fermi level the density of states, per eV and atom and averaged over about 0.1 eV, is highest (0.58) at −0.85 eV. Within 1.5 eV of the Fermi level it is lowest (0.33) at the lower end of that range."]}, "run_times": {"this_property": ["Our DFT code, r²SCAN single point with density of states, 2 runs (10 atoms, 256 k-points, 1,575-point k-mesh for the density of states): 11 to 18 s each on 16 vCPUs (AMD EPYC).", "Of these, the runs added for the analysis of the shells (methods run: r²SCAN) used 2.9 vCPU-minutes.", "Of these, the runs added for the analysis of the Fermi level (methods run: r²SCAN) used 4.8 vCPU-minutes.", "A calculation may also rest on runs that weren't added for it."]}}